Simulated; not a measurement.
{"series": "Guests put into the same voids of amorphous WSi₂, in which only the guest changes", "guest": "Sb", "host": "amorphous WSi₂", "what": "One extra Sb atom, put in turn into each cell's roomiest void and the roomiest that lies 4.5 Å or more from that, and the lowest way that was found out of the place in which it comes to rest. That can be the site of a host atom, which it has pushed away. These are single hops, often uphill or with neighbours moving too, and not a path across the film.", "method": "Plane-wave PAW DFT in our DFT code, in neutral cells at the host's own lattice, with a Gaussian smearing of 0.1 eV and no vibrational terms. r²SCAN relaxed the atoms to about 0.025 eV/Å, and ran climbing-image elastic bands to 0.06, at the one k-point (¼, ¼, ¼) and without the program's default test that a top has only one unstable direction. Its energies are single points with a search for lower electronic states, on a shifted 2×2×2 mesh, with a smooth cutoff centred on 510 eV, and are extrapolated to no smearing. PBEsol and RPBE have the same structures, scaled to the host's volume in that functional, with no relaxation or search of their own, so a very low barrier can come out negative. They start from r²SCAN's state, or for a foreign guest from V to Ni afresh, with a moment on it.", "search": "The learned potential PET-MAD-S 1.6 let the guest fall, up to six times, to any lower state that it found within 2 Å or behind a barrier under 0.3 eV. It then pulled it in up to 16 directions until it rested in a well 2 Å or more away, and relaxed up to six of those paths. r²SCAN ran up to four of the lowest. From r²SCAN's start, another learned potential then made bands to up to 32 points around the guest, and r²SCAN ran up to three of the lowest. Where r²SCAN met a lower start, both searches proposed again from there, for up to six rounds in all. r²SCAN's lowest band from the last start that moves the guest 1.8 Å or more is given, with any that ends in a well preferred. In 1 of the voids a like guest's result pointed to a much lower path or site, so its path, or its whole structure with this guest in its place, was tried too, with more rounds from any lower start. ", "definitions": "The solution energy is the cell's with the guest, less the host's and that of an atom of the guest's element. Where the host relaxed to a lower state once the guest was taken out, that state is the reference (host_settled_by_eV). The barrier is the path's top over its start, and the top over the element is the sum of those two. Any settling of the glass along the path counts in its top and end. Where the guest's resting place includes the chief moves of a still lower state, which the same cell reached once a guest was taken out in another run, that one is the reference (host_settled_in_another_run_by_eV). An element's reference is its crystal, relaxed in each functional: rhombohedral Sb. A rate is (kT/h) exp(−barrier/kT), with that prefactor assumed, for a guest that is already at the start. It ignores the hop back, and so is no rate of diffusion. Neighbours lie within 0.45 Å of the sum of the two covalent radii. Charges and volumes are Bader's, and are null where the program warned of unstable basins at or beside the guest, and for Be, whose charges proved erratic. Moments are Hirshfeld's, and in a host that is otherwise no magnet a small one on the cell alone may be an artefact. atoms_near lists those within 3.6 Å of the guest, by their x, y and z from it in Å. band is at the one k-point, and gives each image's distance of the guest from its start in Å, and its energy in eV. Of the other bands, an unfinished one was usually stopped as too high, so its top is no saddle, and one to no well ends under 0.05 eV below its top. band's_warnings are the program's own codes. estimated_change_at_a_relaxed_volume_eV comes from the pressures and the bulk modulus, and isn't included in any value.", "lab_check": "This missed its check. It rests on three loose measurements of Cu's activation energy, with a mark of 25% on average. The last probably includes the energy of solution, and our mean top over the element is 58% under it. We found no value that we could use for amorphous Ta–N, Ta–Si–N, Ti–Si–N, W–N or a carbide. In 32 scored cases in metallic glasses the same barrier was on average 53% off, and too low in all. So these single hops' barriers and rates shouldn't be taken for those of long-range diffusion. No solution energy was checked.", "known_errors": "Sites differ, so in nitrides and carbides a case's mean solution energy has a standard error of about 0.24 eV (34% of its typical size), and its mean barrier one of 0.23 eV (18%). In other hosts those are 0.16 eV (26%) and 0.18 eV (16%). A missed path leaves a barrier too high, and a missed site leaves a solution energy too high and usually its barrier too low. A settling of the glass that no run exposed counts as binding, and leaves a solution energy too low. The later rounds of the search lowered the first round's top by over 0.1 eV in 161 of 791 voids. In 5% of hops the motion across the top is chiefly the host's, so the barrier of the guest's own step may differ. In 15 cases, a search twice as hard from another seed moved 90 solution energies by a mean of 0.24 eV (31% of their mean size): 22 down and 14 up by over 0.1 eV, and at worst by 2.0. It moved 88 barriers by a mean of 0.29 eV (22% of their mean size): 22 down and 24 up by over 0.1 eV, and at worst by 2.5. It moved those 15 cases' mean barriers by a mean of 0.16 eV (12% of their mean size). Going from the one k-point to the mesh moved 1309 barriers of voids and vacancies by a mean of 0.05 eV (5% of their mean size), and a 3×3×3 mesh then moved 16 voids' barriers by a mean of 0.02 eV (1% of their mean size). VASP's r²SCAN, on the same structures, differed from 23 barriers by a mean of 0.005 eV (0.5% of their mean size). The test of a top's order left 13 voids' barriers unchanged, 12 of them in metallic glasses. Three more, in trial cells of nitrides, gave no comparison, as the repeat found a lower start. No larger cell was tried.", "the_host": {"cells": "3 periodic cells with no surface, chosen from four or five for a low energy and no strong Bragg peak, though so small a cell can be partly ordered or demixed. Learned potentials quenched them from the melt (NEP89, under 1 GPa, at about 2 and 10 K/ps). The learned PET-MAD-S 1.6 annealed each briefly and kept whichever of 580 or more local disturbances, swaps of unlike atoms among them, lowered it, and r²SCAN relaxed it to about zero stress. Such a glass can still settle further, and a deposited film can be more porous, less pure or crystalline.", "atoms_in_a_cell": {"Si": 72, "W": 36}, "in_r²SCAN_without_spin": {"density_g_cm3": 9.02, "one_cell's_rough_bulk_modulus_GPa": 180, "states_at_the_Fermi_level_per_eV_and_atom": 0.32, "mean_Bader_charges_e": {"Si": -0.1, "W": 0.2}}}, "over_the_voids": {"top_over_the_element_eV": {"count": 6, "mean": {"r²SCAN": 2.81, "PBEsol": 2.24, "RPBE": 2.46}, "r²SCAN's_range": [2.1], "r²SCAN's_standard_error": 0.23, "methods'_agreement_beyond_0.05_eV": {"on_each_member's_sign": {"agree": 6, "disagree": 0}, "on_each_pair's_order": {"agree": 14, "disagree": 0, "too_close_to_tell": 1}}}}, "voids": [{"cell": 1, "top_over_the_element_eV": {"r²SCAN": 3.06, "PBEsol": 2.67, "RPBE": 2.77}, "in_r²SCAN": {"start's_distance_from_the_void_Å": 0.8, "at_the_start": {"neighbours": {"Si": {"count": 5, "shortest_Å": 2.54, "mean_Å": 2.71}, "W": {"count": 3, "shortest_Å": 2.65, "mean_Å": 2.75}}, "charge_e": -0.02, "volume_Å³": 18.8, "moment_μB": 0.0, "atoms_near": "Si 1.02 0.09 -2.33; W 1.65 1.18 1.71; Si -2.57 0.04 -0.65; Si 0.52 -2.65 0.23; W -1.11 1.65 -1.95; W 2.60 -1.05 -0.24; Si 0.72 2.73 -0.11; Si 1.32 -1.22 2.20; Si -2.39 -1.49 1.23; Si -0.66 1.71 2.57; Si -1.74 2.62 0.49; Si -1.29 -0.65 3.20; Si 3.13 1.61 -0.30; Si -0.43 -1.68 -3.10"}, "host_atoms_displaced_over_1_Å_at_the_start": {}, "rise_in_the_cell's_pressure_on_insertion_GPa": 2.63, "estimated_change_at_a_relaxed_volume_eV": {"solution_energy": -0.19, "barrier": -0.05}, "at_the_top": {"neighbours": {"Si": {"count": 5, "shortest_Å": 2.53, "mean_Å": 2.74}, "W": {"count": 3, "shortest_Å": 2.67, "mean_Å": 2.87}}, "charge_e": -0.04, "volume_Å³": 19.3, "moment_μB": 0.0, "atoms_near": "Si 0.37 -2.31 -0.96; W 1.75 1.62 1.21; Si -2.29 0.60 -1.27; Si 1.13 -0.65 2.37; W 2.48 -0.48 -1.07; Si -2.63 -0.80 0.68; Si 0.88 0.89 -2.64; Si 0.45 2.89 -0.54; Si -0.71 2.28 1.97; Si -1.46 -0.11 2.82; W -0.88 -2.25 2.08; W -2.18 -1.99 -2.05"}, "moving_most_across_the_top": "Si, 5.1 Å from the guest", "at_the_end": {"neighbours": {"Si": {"count": 4, "shortest_Å": 2.65, "mean_Å": 2.85}, "W": {"count": 4, "shortest_Å": 2.56, "mean_Å": 2.69}}, "charge_e": -0.1, "volume_Å³": 19.9, "moment_μB": 0.0}, "jump_Å": 2.26, "neighbours_left_behind": 4, "other_atoms_that_moved_over_1_Å": ["Si 2.8", "Si 2.4", "Si 1.7", "Si 1.1"], "band": [[0.0, 0.0], [0.0, 0.28], [0.1, 0.13], [0.2, 0.07], [0.2, 0.41], [0.5, 0.41], [0.9, 0.73], [1.3, 0.56], [1.5, 0.33], [2.2, -0.01], [2.3, -0.13]], "other_bands'_tops_eV": ["0.92", "1.03", "1.37 (unfinished)", "2.33 (unfinished)"], "moved_with_spin": false, "rise_in_the_cell's_pressure_from_start_to_top_GPa": 0.35}}, {"cell": 1, "top_over_the_element_eV": {"r²SCAN": 3.3, "PBEsol": 2.65, "RPBE": 2.86}, "host_settled_in_another_run_by_eV": {"r²SCAN": 0.3}, "in_r²SCAN": {"start's_distance_from_the_void_Å": 2.9, "at_the_start": {"neighbours": {"Si": {"count": 4, "shortest_Å": 2.62, "mean_Å": 2.83}, "W": {"count": 3, "shortest_Å": 2.67, "mean_Å": 2.83}}, "charge_e": null, "moment_μB": 0.0, "atoms_near": "Si 0.49 2.36 -1.03; W 2.20 -1.50 0.17; W -2.51 0.15 1.00; Si 0.06 -0.96 -2.73; Si -2.27 -1.03 -1.49; Si 0.28 -2.64 1.20; Si -1.15 2.17 1.71; W -0.40 -2.87 -1.12; Si 2.20 0.26 2.24; Si 3.09 0.81 -0.06; Si -1.05 0.05 3.15; Si -2.27 -2.47 0.46; Si 2.55 0.06 -2.45"}, "host_atoms_displaced_over_1_Å_at_the_start": {"Si": 4}, "rise_in_the_cell's_pressure_on_insertion_GPa": 2.7, "estimated_change_at_a_relaxed_volume_eV": {"solution_energy": -0.28, "barrier": -0.03}, "at_the_top": {"neighbours": {"Si": {"count": 4, "shortest_Å": 2.64, "mean_Å": 2.83}, "W": {"count": 4, "shortest_Å": 2.74, "mean_Å": 2.94}}, "charge_e": -0.05, "volume_Å³": 21.0, "moment_μB": 0.0}, "moving_most_across_the_top": "Si, 5.4 Å from the guest", "at_the_end": {"neighbours": {"Si": {"count": 3, "shortest_Å": 2.66, "mean_Å": 2.77}, "W": {"count": 5, "shortest_Å": 2.85, "mean_Å": 2.95}}, "charge_e": -0.05, "volume_Å³": 21.1, "moment_μB": 0.0}, "jump_Å": 2.18, "neighbours_left_behind": 3, "other_atoms_that_moved_over_1_Å": ["Si 1.7", "Si 1.4", "Si 1.3", "Si 1.1"], "band": [[0.0, 0.0], [0.3, 0.24], [0.4, 0.27], [0.1, 0.04], [0.2, 0.01], [0.4, 0.29], [0.6, 0.54], [1.1, 1.02], [1.5, 1.07], [1.7, 1.36], [2.2, 1.29]], "other_bands'_tops_eV": ["1.20 (to no well)", "1.92 (unfinished)", "1.80 (unfinished)"], "moved_with_spin": false, "rise_in_the_cell's_pressure_from_start_to_top_GPa": 0.16}}, {"cell": 2, "doubts": ["Some of these results are doubtful; see the notes after them."], "top_over_the_element_eV": {"r²SCAN": 2.16, "PBEsol": 1.63, "RPBE": 1.95}, "host_settled_by_eV": {"r²SCAN": 0.25}, "in_r²SCAN": {"start's_distance_from_the_void_Å": 0.4, "at_the_start": {"neighbours": {"Si": {"count": 4, "shortest_Å": 2.65, "mean_Å": 2.75}, "W": {"count": 4, "shortest_Å": 2.84, "mean_Å": 2.95}}, "charge_e": 0.05, "volume_Å³": 19.9, "moment_μB": 0.0}, "host_atoms_displaced_over_1_Å_at_the_start": {}, "rise_in_the_cell's_pressure_on_insertion_GPa": 1.48, "estimated_change_at_a_relaxed_volume_eV": {"solution_energy": -0.13, "barrier": -0.03}, "at_the_top": {"neighbours": {"Si": {"count": 3, "shortest_Å": 2.73, "mean_Å": 2.76}, "W": {"count": 5, "shortest_Å": 2.75, "mean_Å": 3.02}}, "charge_e": -0.01, "volume_Å³": 21.4, "moment_μB": 0.0}, "moving_most_across_the_top": "Si, 5.1 Å from the guest", "at_the_end": {"neighbours": {"Si": {"count": 4, "shortest_Å": 2.65, "mean_Å": 2.77}, "W": {"count": 4, "shortest_Å": 2.68, "mean_Å": 2.79}}, "charge_e": -0.08, "volume_Å³": 21.1, "moment_μB": 0.0}, "jump_Å": 1.98, "neighbours_left_behind": 3, "other_atoms_that_moved_over_1_Å": ["Si 2.6", "Si 2.0", "Si 1.3"], "band": [[0.0, 0.0], [0.3, 0.08], [0.4, 0.11], [0.4, 0.49], [0.5, 0.38], [0.6, 0.39], [0.8, 0.06], [0.8, -0.13], [0.9, -0.47], [1.4, -0.33], [2.0, -0.38]], "band's_warnings": ["neb_end_point"], "other_bands'_tops_eV": ["0.52", "1.90 (to no well)", "1.28 (unfinished)", "1.51 (unfinished)", "1.54 (unfinished)", "2.11 (unfinished)"], "moved_with_spin": false, "rise_in_the_cell's_pressure_from_start_to_top_GPa": 0.19}, "notes_on_the_results": {"doubts": ["The motion across the top is chiefly that of other atoms, so the barrier of the hopping atom's own step may differ."]}}, {"cell": 2, "top_over_the_element_eV": {"r²SCAN": 2.1, "PBEsol": 1.33, "RPBE": 1.72}, "host_settled_by_eV": {"r²SCAN": 0.17}, "in_r²SCAN": {"start's_distance_from_the_void_Å": 1.4, "at_the_start": {"neighbours": {"Si": {"count": 4, "shortest_Å": 2.58, "mean_Å": 2.77}, "W": {"count": 2, "shortest_Å": 2.72, "mean_Å": 2.77}}, "charge_e": -0.06, "volume_Å³": 21.5, "moment_μB": 0.0, "atoms_near": "Si 1.33 -2.13 0.57; W 1.47 1.67 1.57; Si -1.30 -2.30 0.96; Si -1.48 0.82 -2.26; W -2.40 -1.09 -1.03; Si -2.66 0.69 0.82; Si 1.61 2.28 -1.06; Si -0.91 2.42 1.61; Si -0.48 -2.54 -1.68; Si 3.05 0.47 -0.13; Si 0.40 -0.03 3.30; Si 2.54 -0.50 2.26; Si 0.90 0.33 -3.39"}, "host_atoms_displaced_over_1_Å_at_the_start": {"Si": 6}, "rise_in_the_cell's_pressure_on_insertion_GPa": 1.38, "estimated_change_at_a_relaxed_volume_eV": {"solution_energy": -0.09, "barrier": 0.01}, "at_the_top": {"neighbours": {"Si": {"count": 5, "shortest_Å": 2.67, "mean_Å": 2.82}, "W": {"count": 3, "shortest_Å": 2.81, "mean_Å": 3.04}}, "charge_e": 0.1, "volume_Å³": 21.2, "moment_μB": 0.0, "atoms_near": "Si 2.58 -0.28 0.65; Si -2.21 -0.15 -1.67; W 1.11 0.93 2.41; Si -0.47 -1.01 2.61; Si 1.65 2.21 -0.86; Si 0.26 -0.57 -2.85; W -0.31 1.84 -2.31; Si -1.29 1.63 2.19; Si -2.71 -0.39 1.61; Si 0.83 -2.88 1.34; Si 2.35 -2.10 -1.09; W 2.61 0.19 -2.07; Si -0.93 -3.33 -0.87"}, "moving_most_across_the_top": "Si, 4.5 Å from the guest", "at_the_end": {"neighbours": {"Si": {"count": 4, "shortest_Å": 2.61, "mean_Å": 2.83}, "W": {"count": 3, "shortest_Å": 2.82, "mean_Å": 2.85}}, "charge_e": -0.03, "volume_Å³": 21.6, "moment_μB": 0.0}, "jump_Å": 1.99, "neighbours_left_behind": 5, "other_atoms_that_moved_over_1_Å": ["Si 1.8", "Si 1.7", "W 1.6"], "band": [[0.0, 0.0], [0.1, 1.06], [0.2, 0.93], [1.0, 1.06], [1.2, 1.39], [1.4, 1.16], [1.6, 1.15], [1.5, 1.12], [1.5, 1.13], [1.9, 0.86], [2.0, 0.83]], "other_bands'_tops_eV": ["1.44", "1.16 (to no well)", "1.55 (unfinished)", "2.44 (unfinished)", "2.01 (unfinished)"], "moved_with_spin": false, "rise_in_the_cell's_pressure_from_start_to_top_GPa": -0.1}}, {"cell": 3, "took_the_site_of_a_host_atom": "Si", "doubts": ["Some of these results are doubtful; see the notes after them."], "in_r²SCAN": {"start's_distance_from_the_void_Å": 2.1, "at_the_start": {"neighbours": {"Si": {"count": 3, "shortest_Å": 2.67, "mean_Å": 2.74}, "W": {"count": 3, "shortest_Å": 2.71, "mean_Å": 2.87}}, "charge_e": -0.08, "volume_Å³": 21.2, "moment_μB": 0.0, "atoms_near": "Si -0.45 -0.61 -2.56; W -0.23 -0.96 2.52; Si 1.89 0.35 1.95; W 2.60 0.84 -0.56; Si -0.70 2.70 0.33; Si -2.03 1.66 -1.42; W 2.24 -2.02 0.70; Si 2.19 -1.39 -1.72; Si -2.57 -0.94 1.48; Si 0.50 -3.01 -0.93; Si -2.99 -1.02 -0.89; Si 1.20 2.52 -2.04; Si -2.80 1.85 0.92; Si 1.94 2.76 0.98"}, "host_atoms_displaced_over_1_Å_at_the_start": {"Si": 3}, "rise_in_the_cell's_pressure_on_insertion_GPa": 2.93, "estimated_change_at_a_relaxed_volume_eV": {"solution_energy": -0.24, "barrier": -0.12}, "at_the_top": {"neighbours": {"Si": {"count": 4, "shortest_Å": 2.44, "mean_Å": 2.74}, "W": {"count": 4, "shortest_Å": 2.76, "mean_Å": 2.87}}, "charge_e": -0.1, "volume_Å³": 20.3, "moment_μB": 0.0}, "moving_most_across_the_top": "Si, 2.4 Å from the guest", "at_the_end": {"neighbours": {"Si": {"count": 5, "shortest_Å": 2.63, "mean_Å": 2.74}, "W": {"count": 3, "shortest_Å": 2.76, "mean_Å": 2.87}}, "charge_e": -0.07, "volume_Å³": 21.1, "moment_μB": 0.0}, "jump_Å": 3.85, "neighbours_left_behind": 6, "other_atoms_that_moved_over_1_Å": ["Si 2.7", "W 2.1", "Si 1.8", "Si 1.7", "Si 1.5"], "band": [[0.0, 0.0], [0.2, 0.14], [1.4, 0.9], [1.8, 0.92], [1.9, 0.9], [2.0], [1.9, 0.93], [2.6, 1.05], [3.0, 0.68], [3.5, 0.34], [3.9, 0.27]], "band's_warnings": ["neb_end_point"], "moved_with_spin": false, "rise_in_the_cell's_pressure_from_start_to_top_GPa": 0.68}, "notes_on_the_results": {"doubts": ["The motion across the top is chiefly that of other atoms, so the barrier of the hopping atom's own step may differ."]}}, {"cell": 3, "took_the_site_of_a_host_atom": "Si", "top_over_the_element_eV": {"r²SCAN": 2.8, "PBEsol": 2.28, "RPBE": 2.48}, "in_r²SCAN": {"start's_distance_from_the_void_Å": 2.3, "at_the_start": {"neighbours": {"Si": {"count": 2, "shortest_Å": 2.7, "mean_Å": 2.74}, "W": {"count": 4, "shortest_Å": 2.81, "mean_Å": 2.86}}, "charge_e": -0.02, "volume_Å³": 20.2, "moment_μB": 0.0}, "host_atoms_displaced_over_1_Å_at_the_start": {"Si": 2}, "rise_in_the_cell's_pressure_on_insertion_GPa": 2.08, "estimated_change_at_a_relaxed_volume_eV": {"solution_energy": -0.12, "barrier": -0.09}, "at_the_top": {"neighbours": {"Si": {"count": 4, "shortest_Å": 2.58, "mean_Å": 2.66}, "W": {"count": 5, "shortest_Å": 2.71, "mean_Å": 2.98}}, "charge_e": -0.02, "volume_Å³": 20.6, "moment_μB": 0.0, "atoms_near": "Si 0.47 0.42 -2.51; Si -0.59 0.92 2.37; Si 2.06 1.62 -0.16; W -1.48 -1.52 1.69; W -0.71 -2.11 -1.62; Si -2.69 -0.77 -0.34; W 0.14 2.85 0.88; W -1.42 2.06 -1.70; Si 1.87 1.20 2.28; Si 1.81 -2.13 -1.74; W 2.96 -0.02 -1.69; Si -2.15 -0.32 -2.77"}, "moving_most_across_the_top": "the guest", "at_the_end": {"neighbours": {"Si": {"count": 2, "shortest_Å": 2.62, "mean_Å": 2.63}, "W": {"count": 4, "shortest_Å": 2.63, "mean_Å": 2.74}}, "charge_e": -0.11, "volume_Å³": 20.8, "moment_μB": 0.0}, "jump_Å": 2.52, "neighbours_left_behind": 4, "other_atoms_that_moved_over_1_Å": ["Si 1.5"], "band": [[0.0, 0.0], [0.2, 0.18], [0.8, 0.89], [1.3, 1.62], [1.8, 1.91], [2.2, 1.89], [2.4, 1.68], [2.5, 1.45]], "other_bands'_tops_eV": ["2.04", "2.52 (unfinished)", "3.22 (unfinished)", "3.23 (unfinished)"], "moved_with_spin": false, "rise_in_the_cell's_pressure_from_start_to_top_GPa": 0.66}}], "run_times": ["a search for paths on the learned potential PET-MAD-S 1.6 (109 atoms): 5,706 s on 16 vCPUs (AMD EPYC).", "r²SCAN relaxations and elastic bands in our DFT code, for a guest in a void, 18 runs (109 atoms): 36 to 112 s each on one H100.", "searches for saddles and their ends with a learned potential, and not DFT, 8 runs (109 atoms): 31 to 99 s each on one shared H100.", "a search for paths on the learned potential PET-MAD-S 1.6, 4 runs (109 atoms): 1,765 to 2,589 s each on 4 vCPUs (AMD EPYC, Intel Xeon).", "searches for lower electronic states, and single points in r²SCAN, PBEsol and RPBE, in our DFT code, 9 runs (108 to 109 atoms): 24 to 88 s each on one H100.", "r²SCAN relaxation of an element's crystal in our DFT code (2 atoms): 18 s on 8 vCPUs (AMD EPYC).", "PBEsol relaxation of an element's crystal in our DFT code (2 atoms): 12 s on 8 vCPUs (AMD EPYC).", "RPBE relaxation of an element's crystal in our DFT code (2 atoms): 16 s on 8 vCPUs (AMD EPYC).", "searches for lower electronic states, and single points in r²SCAN, PBEsol and RPBE, in our DFT code, 2 runs (108 atoms): 21 to 27 s each on one H200."]}